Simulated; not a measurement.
{"formula": "AgAuTeSe3", "space_group": "P2_1/m", "property": "Seebeck coefficient against doping and temperature", "of": {"carriers": "electrons"}, "method": {"name": "Boltzmann equation at a constant relaxation time, on r²SCAN's bands with spin–orbit coupling and without rVV10", "program": "The DFT code and BoltzTraP2 26.3.1", "known_error": "In our tests on six undoped semimetals at 300 K, it had the wrong sign in four, and missed the measured coefficients by 9 to 177 μV/K. In later tests with the DFT code on ScAs and WSi₂, whose bands overlap by over 1 eV, it had the right signs, and missed their small coefficients by up to 7 μV/K. In our tests on 18 doped crystals with gaps under 1 eV in r²SCAN, it missed 76 measured coefficients by 24 μV/K in the median, and nine in ten by under 100. Our checks add no k-points between the lines that a note describes, so a value can occasionally be off by several times what they show, above all where many bands cross near an edge, as in a supercell."}, "notes": ["Each mass is that of one parabolic band with as many electrons and the same conductivity or Seebeck coefficient. Those are of the electrons alone, and count the undoped crystal's own among them.", "The values without an axis are for grains of all orientations side by side. In so low a symmetry the axes are the conductivity's principal ones, which are found anew at each doping and temperature.", "While one sign of carrier conducts, the coefficient depends on how the relaxation time changes with energy, and not on its length. The second set of values has scattering in proportion to the density of states, which in doped crystals missed measurements by more, nearly always falling short, and sometimes had the wrong sign. Among undoped semimetals it had the measured sign in CoSi, NbP, NbAs, TaAs and ScAs, but on r²SCAN's bands not in Fe₂VAl.", "Doping only moves the Fermi level in the static crystal's bands, which is crude at 10²¹ per cm³. Phonon drag and polarons are left out, and whether the crystal can be so doped or so heated isn't calculated.", "The remaining notes are on the crystal's structure and ground state.", "r²SCAN+rVV10 puts Cu's and Ag's filled d levels too high, so such a compound's gap is typically 0.6 to 1.1 eV too narrow, and can close."], "caution": "Some of these results are doubtful; see the notes after them.", "structure": {"cell": {"a": 4.437, "b": 7.856, "c": 8.646, "beta": 96.69}, "sites": [["Ag", "2e", 0.4893, 0.25, 0.6482], ["Au", "2a", 0, 0, 0], ["Te", "2e", 0.3828, 0.25, 0.9502], ["Se", "2e", 0.3977, 0.25, 0.35], ["Se", "4f", 0.0628, 0.0102, 0.2923]], "relaxed_in": "r²SCAN+rVV10", "starting_structure": "a calculated one, made by putting other elements into a structure from the Materials Project or the Crystallography Open Database and relaxing it with the learned potential PET-OMat"}, "values": {"net_doping_per_cm3": [1e+18, 1e+19, 1e+20, 1e+21], "seebeck_coefficient_microvolt_per_K": {"300 K": [10, -35, -73, -42], "600 K": [7, -16, -130, -75], "900 K": [-2, -14, -111, -102]}, "seebeck_coefficient_with_scattering_by_density_of_states_microvolt_per_K": {"300 K": [-4, -30, -25, -1], "600 K": [4, -5, -36, -4], "900 K": [15, 11, -14, -9]}, "seebeck_coefficient_by_axis_microvolt_per_K": {"best conducting": {"300 K": [-80, -110, -70, -43], "600 K": [-84, -106, -135, -76], "900 K": [-91, -104, -157, -102]}, "second": {"300 K": [115, 82, -68, -46], "600 K": [95, 75, -138, -82], "900 K": [64, 52, -78, -109]}, "third": {"300 K": [25, -9, -94, -28], "600 K": [41, 28, -104, -58], "900 K": [44, 38, -51, -86]}}, "conductivity_over_relaxation_time_1e18_per_ohm_m_s": {"300 K": [1.7, 1.8, 6.4, 49], "600 K": [3.9, 3.9, 6.7, 45], "900 K": [7.1, 7.1, 8.6, 41]}, "conductivity_over_relaxation_time_by_axis_1e18_per_ohm_m_s": {"best conducting": {"300 K": [2.2, 2.7, 12, 72], "600 K": [4.8, 5.2, 12, 68], "900 K": [8.4, 8.6, 13, 63]}, "second": {"300 K": [1.7, 1.4, 3.8, 50], "600 K": [4.0, 3.7, 4.5, 44], "900 K": [7.6, 7.5, 7.5, 40]}, "third": {"300 K": [1.2, 1.2, 3.3, 24], "600 K": [3.0, 2.9, 4.1, 22], "900 K": [5.4, 5.3, 5.4, 20]}}, "undoped_seebeck_coefficient_microvolt_per_K": {"300 K": 16, "600 K": 10, "900 K": -1}, "undoped_seebeck_coefficient_with_scattering_by_density_of_states_microvolt_per_K": {"300 K": -1, "600 K": 5, "900 K": 15}, "undoped_seebeck_coefficient_by_axis_microvolt_per_K": {"best conducting": {"300 K": -74, "600 K": -81, "900 K": -90}, "second": {"300 K": 117, "600 K": 97, "900 K": 65}, "third": {"300 K": 27, "600 K": 42, "900 K": 45}}, "undoped_conductivity_over_relaxation_time_1e18_per_ohm_m_s": {"300 K": 1.7, "600 K": 3.9, "900 K": 7.1}, "undoped_conductivity_over_relaxation_time_by_axis_1e18_per_ohm_m_s": {"best conducting": {"300 K": 2.2, "600 K": 4.8, "900 K": 8.4}, "second": {"300 K": 1.8, "600 K": 4.0, "900 K": 7.6}, "third": {"300 K": 1.2, "600 K": 3.0, "900 K": 5.4}}, "undoped_carriers_of_each_sign_per_cm3": {"300 K": 1.2e+19, "600 K": 2.9e+19, "900 K": 6e+19}, "fermi_level_above_the_conduction_band_bottom_eV": {"300 K": [0.02, 0.04, 0.15, 0.39], "600 K": [0.02, 0.03, 0.12, 0.37], "900 K": [0.02, 0.02, 0.09, 0.34]}, "conductivity_mass_in_electron_masses": {"300 K": [0.4, 0.41, 0.44, 0.58], "600 K": [0.44, 0.44, 0.47, 0.63], "900 K": [0.5, 0.51, 0.52, 0.7]}, "seebeck_mass_in_electron_masses": {"300 K": [0.48, 0.48, 0.55, 1.4], "600 K": [0.61, 0.62, 0.74, 1.3], "900 K": [0.84, 0.84, 0.92, 1.2]}, "highest_power_factor_over_relaxation_time_1e10_W_per_m_K2_s": {"300 K": 10, "600 K": 28, "900 K": 44}, "doping_at_that_power_factor_per_cm3": {"300 K": 6e+20, "600 K": 6e+20, "900 K": 7e+20}, "seebeck_coefficient_at_that_power_factor_microvolt_per_K": {"300 K": -57, "600 K": -98, "900 K": -119}, "with_a_coefficient_of_at_least_100_microvolt_per_K": {"highest_power_factor_over_relaxation_time_1e10_W_per_m_K2_s": {"600 K": 28}, "doping_at_that_power_factor_per_cm3": {"600 K": 5e+20}, "seebeck_coefficient_at_that_power_factor_microvolt_per_K": {"600 K": -101}}, "overlap_of_these_bands_eV": 0.04}, "ground_state": {"method": "r²SCAN+rVV10", "program": "dft", "energy_above_hull_meV_per_atom": 36, "magnetic_order": "none"}, "notes_on_the_results": {"notes": ["The undoped crystal's own electrons and holes change the coefficient by 10 μV/K or more up to 10¹⁹ per cm³ at 300 K, up to 10²⁰ at 600 K and up to 10²⁰ at 900 K, and the second set's often at heavier doping and lower temperature too. Those values, of which some even have their sign reversed, hang on the overlap, and on giving electrons and holes the same relaxation time. r²SCAN can close a real gap. HSE06 gives these bands a gap of 0.28 eV.", "The bands have an overlap of 0.04 eV, against an overlap of 0.08 eV without spin–orbit coupling. A narrow gap or an overlap can change much with the method, and these results with it.", "Within 0.3 eV of their bottom, the conduction bands have minima at Γ (one valley), at the zone-boundary point k = (0.5, 0.5, 0) (one valley, shared by 2 bands, 0.20 eV higher) and at the zone-boundary point k = (0.5, 0, 0) (one valley, 0.27 eV higher). Here k is in the reciprocal axes of the conventional cell. Valleys with a barrier of under 15 meV between them count as one. Where two bands cross, the interpolation can make the crossing look like a valley.", "The sums count the calculated bands' states within 1.2 eV of the band edges, with BoltzTraP2's limit on the Fermi function's argument (fd._FD_XMAX) set to 60. For the second set, our script finds the mean squared velocity at each energy in bins of 0.005 meV, on up to eight randomly shifted k-meshes.", "BoltzTraP2 interpolated the bands from 1,896 k-points that symmetry leaves distinct, and misses further points near the edges by about 1 meV. The crystal's lattice planes lie up to 8.6 Å apart, so each k-point near a band edge was put on a line of 16 across the zone, at right angles to those planes. As a check, the sums were repeated with lines of half as many, and with a Fourier series that is smoother from one line to the next, and on a coarser mesh of the interpolated bands, each time with other random shifts. That changes the given tables of Seebeck coefficients and conductivities by 1% or less, with a coefficient's size taken as at least 86 μV/K and at most 500.", "If the real crystal has a gap, even HSE06 may leave it too narrow or closed, since the structure was relaxed without one, which can move the bonds that set it.", "The undoped values hang on the overlap, and the coefficient above all on the assumption that electrons and holes have the same relaxation time. At 300 and 900 K the two sets disagree even in its sign, so the bands alone don't settle it.", "The highest power factor is sought among the dopings of 10¹⁷ to 10²¹ per cm³ that give the coefficient the carriers' own sign, and leave the Fermi level within 0.5 eV of the overlap. At 300 and 600 K its coefficient is under 100 μV/K in size, so the carriers' own conduction of heat would leave a poor thermoelectric."]}, "run_times": {"this_property": ["r²SCAN single point, 2 runs (12 atoms): 9 s (45 k-points) and 44 s (300 k-points) on 4 vCPUs (Intel Xeon 6975P-C).", "r²SCAN single point with band energies, 2 runs (12 atoms, 160 k-points): 22 s (bands at 10 k-points) and 40 s (bands at 248 k-points) on 4 vCPUs (AMD EPYC).", "r²SCAN+SOC single point with band energies, 3 runs (12 atoms, 192 k-points): from 91 s (bands at 48 k-points) to 2.7 min (bands at 130 k-points) on 16 vCPUs (Intel Xeon), summing to 6.7 min.", "r²SCAN+SOC single point with band energies, 9 runs (12 atoms, 192 k-points): from 99 s (bands at 179 k-points) to 5.2 min (bands at 180 k-points) on 16 vCPUs (Intel Xeon), summing to 31 min.", "BoltzTraP2, band interpolation and Boltzmann transport, 4 runs (12 atoms, 7 bands): from 14 s (952 irreducible k-points) to 36 s (1,896 irreducible k-points) on 4 vCPUs (AMD EPYC), summing to 1.8 min.", "BoltzTraP2, band interpolation and search for valleys (12 atoms, 7 bands, 285 irreducible k-points): 3 s on 4 vCPUs (AMD EPYC).", "Together these used 10 vCPU-hours."]}}